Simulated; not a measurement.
{"formula": "Ti4AuC2", "space_group": "Cmcm", "property": "Mössbauer parameters", "of": {"nucleus": "197Au"}, "method": {"name": "r²SCAN", "program": "dft", "known_error": "Those of linear gold(I) were 11 to 38% too small, and those of square-planar gold(III) up to 1.9 mm/s off, most of all where the measured one is near zero."}, "notes": ["Spin–orbit coupling is left out, which can move the gradients at and beside Au. In our tests it moved some heavy elements' by next to nothing, and Bi's in Bi₂Se₃ by over half.", "The line was fitted to shifts from −1.47 to +2.45 mm/s, so one outside that range may be further off."], "values": {"sites": {"Au": {"isomer_shift_mm_per_s": null, "quadrupole_splitting_mm_per_s": 2.88, "Vzz_1e21_V_per_m2": 25.7, "asymmetry": 0.57, "Vzz_axis": "along a"}}}, "structure": {"cell": {"a": 3.137, "b": 10.642, "c": 11.204}, "sites": [["Ti", "4a", 0, 0, 0], ["Ti", "4c", 0, 0.4138, 0.25], ["Ti", "8f", 0, 0.2585, 0.6034], ["Au", "4c", 0, 0.1091, 0.25], ["C", "8f", 0, 0.3654, 0.0581]], "relaxed_in": "r²SCAN", "starting_structure": "a calculated one from the Alexandria database"}, "ground_state": {"method": "r²SCAN", "program": "dft", "energy_above_hull_meV_per_atom": 60, "magnetic_order": "none"}, "notes_on_the_results": {"notes": ["The parameters are for atoms at rest. Velocities are for the γ ray of 77.3 keV. The splitting has the sign of eQVzz, for the ground level's tabulated quadrupole moment Q of +547 mb (Stone, IAEA, INDC(NDS)-0833, 2021).", "At Au the isomer shift comes out as +7.47 mm/s.", "By Löwdin's projections in the DFT code, Au's d orbitals hold 9.48 electrons, and dxy + dx²−y² − (dxz + dyz)/2 − dz² is −0.02, with z along the axis of Vzz. These counts move charge from anions to cations, so they compare only between sites with like neighbours, and to about 0.03 electron. A positive imbalance makes Vzz more positive, but uneven p orbitals, which aren't counted, often outweigh it.", "The isomer shift is against a source in Pt, from the density at the nucleus by a straight line that is fitted to the measured shifts of 12 sites. It misses those by nearly a fifth of their range, so the shift isn't given as a value."]}, "run_times": {"this_property": ["r²SCAN single point with electric field gradients (14 atoms, 960 k-points): 2.0 min on 4 vCPUs (Intel Xeon).", "r²SCAN single point with electric field gradients on a coarser k-mesh as a check (14 atoms, 576 k-points): 22 s on 4 vCPUs (AMD EPYC).", "r²SCAN single point (14 atoms, 576 k-points): 14 s on 16 vCPUs (Intel Xeon).", "Together these used 13 vCPU-minutes."]}}